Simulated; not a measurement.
{"formula": "Pd2ZrGa", "space_group": "Fm-3m", "property": "relaxed structure and ground state", "method": {"name": "HSEsol", "program": "dft", "in_general": "The crystal is relaxed with density functional theory in a plane-wave PAW code, using HSEsol, a hybrid of PBEsol with a quarter of exact exchange at short range, with spin. DFT starts from a learned potential's guess (PET-MAD or PET-OMat) where that lies near the starting structure, and from the starting structure too where the guess goes far. A few collinear magnetic orders are tried wherever a moment survives, and the relaxation keeps the starting symmetry unless such an order lowers it. All this is at 0 K, for perfectly ordered crystals, without zero-point energy, spin–orbit coupling, a Hubbard U or long-range dispersion forces. Here r²SCAN relaxes each crystal first and searches its magnetic orders. HSEsol then relaxes it again on a coarser k-mesh, and its energy is corrected to the usual mesh by the change that r²SCAN shows between the two. In HSE06, where we tested it, that leaves an error of about 2 meV per atom in an insulator, and up to 20 in a metal. Where both functionals give a crystal no moments and a gap of over 0.15 eV, and r²SCAN shows that the coarser mesh displaces its structure, that is corrected in the same way.", "caveats": ["HSEsol keeps HSE06's screening length, which HSE06's authors chose partly by its agreement with 13 solids' measured band gaps."]}, "notes": ["HSEsol began from r²SCAN's result, and ran on a coarser k-mesh. Its energy is corrected to the usual mesh by the change that r²SCAN shows between the two, which in a metal leaves it uncertain by 5 to 20 meV per atom."], "values": {"volume_Å3_per_atom": 16.03, "density_g_per_cm3": 9.68, "formation_energy_eV_per_atom": -0.889, "band_gap_eV": 0.0, "magnetic_order": "none"}, "structure": {"cell": {"a": 6.353}, "sites": [["Pd", "8c", 0.25, 0.25, 0.25], ["Zr", "4a", 0, 0, 0], ["Ga", "4b", 0.5, 0.5, 0.5]], "relaxed_in": "HSEsol", "starting_structure": "a calculated one from the Materials Cloud three-dimensional crystals database, as copied in the data set Massive Atomic Diversity", "before_relaxation": {"space_group": "Fm-3m", "cell": {"a": 6.366}, "sites": [["Pd", "8c", 0.25, 0.25, 0.25], ["Zr", "4a", 0, 0, 0], ["Ga", "4b", 0.5, 0.5, 0.5]]}}, "notes_on_the_results": {"notes": ["Relaxed Pd₂ZrGa: space group Fm-3m, 4 atoms in the primitive cell, 16.03 Å³ per atom, 9.68 g/cm³", "Neighbours: Pd has 4 Zr at 2.75 Å, 4 Ga at 2.75 Å and 6 Pd at 3.18 Å. Zr has 8 Pd at 2.75 Å and 6 Ga at 3.18 Å. Ga has 8 Pd at 2.75 Å and 6 Zr at 3.18 Å.", "Formation energy: −0.889 eV per atom, from fcc Pd (space group Fm-3m, ferromagnetic in the lowest state that our search found in HSEsol, unlike the real metal), ω-Zr (space group P6/mmm; HSEsol puts this form 12 meV per atom lower than hcp Zr) and α-Ga (space group Cmce).", "Magnetism: no moments. No lower state with moments came from a search in r²SCAN, or from a start with high spins in HSEsol.", "r²SCAN had relaxed the crystal to 16.47 Å³ per atom.", "Band gap (HSEsol): none, so it is a metal."]}, "run_times": {"this_calculation": ["r²SCAN single point, 9 runs: from 3 s (4 atoms, 7×7×7 k-mesh) to 14 s (8 atoms, 256 k-points, spin-polarised, light settings) on 4 vCPUs (AMD EPYC), summing to 63 s.", "r²SCAN relaxation, 2 runs (4 atoms): 7 s (8×8×8 k-mesh, 5 steps) and 13 s (15×15×15 k-mesh, 4 steps) on 4 vCPUs (AMD EPYC).", "HSEsol single point, 3 runs (4 atoms, 7×7×7 k-mesh): from 41 s to 2.1 min (both of those: spin-polarised) on 16 vCPUs, summing to 3.6 min.", "HSEsol relaxation (4 atoms, 7×7×7 k-mesh, 5 steps): 1.9 min on 16 vCPUs (AMD EPYC).", "Together these used 92 vCPU-minutes."]}}